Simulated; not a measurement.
{"step": "NH3* + F* → NH2* + HF*", "face": "NiAl(100)", "about": "Part of a network of reactions for the thermal atomic layer deposition of NiAl on itself. The slab was cut from the crystal at rev-vdW-DF2's lattice (a = 2.881 Å), and is 8.6 Å thick, with its lowest 57% of atoms held and Al outermost. In rev-vdW-DF2 its surface energy is 26% above that of the lowest face that was tried, (110), at chemical potentials midway between those of the film's equilibria with its two neighbouring solids. In rev-vdW-DF2's tests of this slab with Cl, CO and an adatom, a finer k-mesh than the energies' moved an energy of adsorption by up to 0.02 eV (1.4%), a wider cell (where the site was the same) by 0.007 eV (0.4%), and more held layers by 0.03 eV (1.9%), where the percentages are of those energies' mean size.", "method": "Plane-wave PAW DFT in our DFT code. rev-vdW-DF2 made the structures and vibrations, from starts that learned potentials proposed, and r²SCAN+rVV10, optB88-vdW and RPBE are single points on those structures. optB88-vdW is close kin to rev-vdW-DF2, so their agreement shows little, and RPBE has no dispersion, so it binds large fragments too weakly. A star marks what is adsorbed. Each fragment is alone in its cell on a clean face, where a film that grows is crowded and rough. Energies are electronic, with no zero-point energy unless they say so. The slab is Al48Ni36, with its lowest 48 atoms held, in a cell of 1.00 nm² by 25 Å, with a dipole correction. Its k-mesh is 2×2 shifted for structures and 3×3 shifted for energies, which are extrapolated from a Gaussian smearing of 0.2 eV. Each energy had a search for lower electronic states. rev-vdW-DF2's also tested for a magnet, and the other methods have spin only where it found one. Wavenumbers are with the slab held still, so by the reduced mass the stretch of a bond to one of its atoms is too low, by up to about half where that atom is much the lighter. Reactants and products are each at their lowest found, and apart, from runs that aren't among those timed here. Atoms count as bonded within 1.22 times the sum of their covalent radii plus 0.1 Å, and hollows of different stacking aren't told apart.", "search": "The learned potential PET-MAD began 36 scans and 80 guesses with the bonds half made, and refined the lowest, which it also tried at 24 other places. Another learned potential climbed from 32 copies of the lowest tops. DFT tried 1 of the lowest paths, and a lower one may exist. Moves between sites and conformers are taken to be faster than the step. One calculator jumped between all these structures, which is the likely cause of any warning on its trajectory's energy.", "known_errors": ["Against 15 barriers of small molecules on Ru, Rh, Ir and NiAl, derived from measurements (three are those of functionals that match molecular beams, one of them RPBE), the mean absolute error was 0.41 eV (46% of the mean size) in rev-vdW-DF2, 0.50 (55%) in r²SCAN+rVV10, 0.35 (39%) in optB88-vdW and 0.16 (18%) in RPBE. On average rev-vdW-DF2 put the 7 from the gas 0.56 eV (77%) too low, the 5 splittings on the surface 0.29 eV (31%) too low and the 3 recombinations 0.28 eV (22%) too high. In rev-vdW-DF2, 29 differences between them of over 0.2 eV (0.87 on average) were 58% off, and 86% had the right sign. So rev-vdW-DF2 missed our pass mark (0.2 eV and 25%, with differences under 50% off and 85% right in sign). RPBE met it. Trends between faces are barely tested. No measured case had a halogen, a precursor or a large ligand, or was on Mo or a silicide.", "A random 162 steps were searched again on PET-MAD alone, about three times as hard and from another seed. In rev-vdW-DF2 its top was over 0.1 eV lower (about 14% of a typical barrier) in 24, and that much higher in 11. Only 10 of the lower ones were converged saddles that lead to the products, and those were at most 0.5 eV lower.", "As a test of the program alone, VASP made r²SCAN+rVV10 single points on the same structures for 1099 steps of smaller fragments without spin. Its barriers differed from our DFT code's by a mean 0.004 eV (0.6% of their mean size), and by at most 0.03."], "outcome": "The top is a saddle that was converged on DFT's forces, with a negative curvature along its mode. DFT relaxations from its two sides gave the structures before and after it. Those could stop at 0.05 eV/Å, so either may be a shelf and no true minimum.", "top_above_the_reactants_eV": {"rev-vdW-DF2": 1.78, "r²SCAN+rVV10": 1.9, "optB88-vdW": 1.83, "RPBE": 1.81, "range": "0.12 eV, 7% of their mean size (0.12 eV without RPBE)"}, "rates": {"about": "By transition-state theory, at kT/h over the highest in free energy of the top and the two sides, with no tunnelling, diffusion or count of equivalent paths. Where two fragments meet, a constant is per site, and is to be multiplied by both coverages. The adsorbate's atoms vibrate harmonically on a rigid slab, with imaginary modes and those under 50 cm⁻¹ raised to that, which understates the entropy of what is loosely bound.", "°C": [200, 300, 400], "forward": {"rev-vdW-DF2_zero_point_change_to_the_top_eV": -0.07, "rev-vdW-DF2_prefactor_over_the_top_at_300_°C_per_s": "7.6e+11", "log10_rate_constant_per_s": {"rev-vdW-DF2": [-6.3, -3.2, -0.9], "r²SCAN+rVV10": [-7.6, -4.2, -1.8], "optB88-vdW": [-6.8, -3.6, -1.3], "RPBE": [-6.6, -3.4, -1.1], "range": [1.3, 1.0, 0.9], "range_without_RPBE": [1.3, 1.0, 0.9]}}}, "in_rev-vdW-DF2": {"apart": {"NH3*": "N to 1 Al", "F*": "F to 1 Al", "NH2*": "N to 2 Al"}, "along_the_path": {"before": {"eV_against_the_top_on_the_structures_mesh": -2.07, "parting_N1–H2_Å": 1.04, "forming_H2–F5_Å": 1.83, "bonded": "N to 1 Al; F to 1 Al"}, "top": {"eV_against_the_top_on_the_structures_mesh": 0.0, "parting_N1–H2_Å": 1.67, "forming_H2–F5_Å": 0.98, "bonded": "N to 2 Al"}, "after": {"eV_against_the_top_on_the_structures_mesh": -0.4, "parting_N1–H2_Å": 3.58, "forming_H2–F5_Å": 0.96, "bonded": "N to 2 Al"}}, "at_the_top": {"bonds_to_the_slab_Å": {"N1–Al(s)": [1.98, 2.29]}, "own_bonds_Å": {"N1–H3": 1.03, "N1–H4": 1.03, "H2–F5": 0.98}, "bader_charge_e": -0.96, "bader_charges_e": {"N1": -1.52, "H2": 0.66, "H3": 0.35, "H4": 0.35, "F5": -0.8}, "work_function_eV": {"clean": 4.22, "with_it": 3.93}, "largest_move_of_a_slab_atom_Å": 0.15, "wavenumbers_cm-1": "156i 59 100 161 300 412 474 658 801 887 980 1449 2925 3243 3344", "structure_Å": "N1 0.00 0.00 1.68; H2 0.84 1.27 2.36; H3 -0.83 0.27 2.24; H4 0.57 -0.66 2.23; F5 1.39 2.08 2.38; Al(s) 0.91 1.36 0.08; Al(s) -0.61 -0.90 0.03"}}, "notes": ["HF* has no energy, as it relaxed to F* + H*."], "notes_on_the_results": {"doubts": ["The minimum just before the top, with the reactants side by side, lies 0.29 eV below them apart, so the barrier from there is that much higher."]}, "run_times": ["a search for a fragment's poses with the learned potential PET-MAD (88 atoms): 83 s on 16 vCPUs (AMD EPYC).", "a search for a step's saddles with the learned potential PET-MAD (89 atoms): 2,153 s on 16 vCPUs (AMD EPYC).", "rev-vdW-DF2 search for a saddle and its ends in our DFT code, with the learned potential PET-MAD choosing the steps, 2 runs (89 atoms): 584 to 1,086 s each on 16 vCPUs (Intel Xeon).", "rev-vdW-DF2 relaxation of a slab in our DFT code (84 atoms): 53 s on 16 vCPUs (Intel Xeon).", "rev-vdW-DF2 single point on a slab in our DFT code, with a search for lower electronic states, 3 runs (84 to 89 atoms): 25 to 624 s each on 16 vCPUs (AMD EPYC, Intel Xeon).", "r²SCAN+rVV10 single point on a slab in our DFT code, with a search for lower electronic states, 2 runs (84 to 89 atoms): 153 to 214 s each on 16 vCPUs (AMD EPYC, Intel Xeon).", "optB88-vdW single point on a slab in our DFT code, with a search for lower electronic states, 2 runs (84 to 89 atoms): 37 to 46 s each on 16 vCPUs (AMD EPYC).", "RPBE single point on a slab in our DFT code, with a search for lower electronic states, 2 runs (84 to 89 atoms): 31 to 58 s each on 16 vCPUs (AMD EPYC, Intel Xeon).", "searches for saddles and their ends with a learned potential, and not DFT (89 atoms): 27 s on one shared H100.", "rev-vdW-DF2 force constants of an adsorbate by finite differences in our DFT code (89 atoms): 333 s on 16 vCPUs (AMD EPYC)."]}